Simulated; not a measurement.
{"reaction": "[Cr(H₂O)₆]³⁺ + C₆H₄O₂²⁻ ⇌ [Cr(C₆H₄O₂)(H₂O)₄]⁺ + 2 H₂O", "what": "Binding of C₆H₄O₂²⁻, to give Cr(III) with 1 × catecholate, at a net charge of +1", "ligand": {"name": "catecholate", "as_a_neutral_molecule": "C₆H₆O₂", "SMILES_without_its_movable_protons,_and_with_its_donors_numbered": "[O-:1]c1ccccc1[O-:2]"}, "about": "An equilibrium in water at 25 °C and infinite dilution, of the sort that decides what wet etches, cleans and polishes dissolve and keep in solution. A complex here has one central atom, and is given in its lowest form found, with whatever number of bound waters that has. Ions and ligands are crossed to fill series, so many of these species would really precipitate, polymerise or react further, or form too slowly to be seen, and none of that is considered.", "series": ["Binding of C₆H₄O₂²⁻, to give M(III) with 1 × catecholate, at a net charge of +1", "Binding of L, with a charge of −2, to give Cr(III) with 1 × L, at a net charge of +1", "Binding of C₆H₄O₂²⁻, to give Cr(III) with n × catecholate, at a net charge of +3 − 2n"], "method": {"solvent": "There are two models of the water, both inside a continuum. The fuller one gives each solute 12 explicit outer waters, beyond any that are bound to its centre. The other has no outer waters. The continuum has no hydrogen bonds, and hydrates small or highly charged ions too weakly, so without outer waters a reaction that neutralises charge is often too favourable by many powers of ten.", "structures": "The learned potential OrbMol-v2, with a cheap continuum and corrections from DFT, searched the number of bound waters, the donors, the protons' places, the shape and the conformation. The lowest forms were then relaxed in B3LYP-D4 by PySCF, in C-PCM water with SMD's radii, with def2-SVP on H to F, def2-TZVP on heavier atoms (less the main groups' f functions), and diffuse functions on N, chalcogens and halogens. They were ranked by their free energy in ωB97M-V, the main method, less 8 kJ/mol for each bound water, which is our estimate of its gain from outer waters. The lowest was given outer waters, as were any close second and any likely form with one or two more bound waters, which may last only among outer ones. The lowest of those was then taken, by that method and the potential's vibrations, or by DFT's own where those were in doubt. It's used in every method. The model with no outer waters uses the form from which that cluster was begun, which needn't be its own lowest. Except under its clusters, a species is described below as it is with no outer waters.", "outer_waters": "The learned potential searched about 250 arrangements of the outer waters on that form, and B3LYP-D4 relaxed the whole of the likeliest cluster in which the solute keeps its protons and ligands. Its vibrations are from one-sided differences of DFT's forces, less the potential's estimate of their anharmonic error. A solute X has the chemical potential of X(H₂O)₁₂, less that of (H₂O)₁₂ at a twelfth of the liquid's concentration. One minimum so stands for the liquid's many arrangements. Bound waters may come off as it relaxes, which leaves more than 12 outer ones, and those further ones are subtracted at water's own chemical potential. The solute's conformation isn't searched again among the waters, so it may keep an inner hydrogen bond that they would really open. A free ligand, or an ion with only water's ligands, usually has the mean of two or three independent searches. Any CCSD(T) value with outer waters is ωB97M-V's, plus what CCSD(T) changes in the reaction without them, in which each proton is for this counted as H₃O⁺ less H₂O. There is none if a species has another form among the waters.", "free_energies": "All methods share the terms for nuclear motion: a rigid rotor with B3LYP-D4's unscaled harmonic vibrations, from differences of its forces, with Grimme's free-rotor entropy for modes under about 100 cm⁻¹. Small imaginary wavenumbers, which waters' nearly free turns often give, count as real. The terms include the spin's multiplicity and the symmetry number, which for a complex and its clusters is that of its donors on the nearest ideal polyhedron, halved if it's chiral and its ligand isn't. A linear complex has the whole molecule's, if that is larger. Other forms, conformers and orbital degeneracy aren't counted. Solutes are at 1 mol/L, and water is the pure liquid.", "energies": "Final energies are single points by PySCF, in the def2-TZVPD basis with density fitting, in SMD's continuum of water at 25 °C, with SMD18's radii for Br and I and at least 2 Å for each metal. Elements past Kr have def2's scalar-relativistic core potentials, and there is no other relativity, no spin–orbit coupling and no counterpoise correction. The second continuum is C-PCM, with 1.2 times the van der Waals radii (1.32 Å for H, and at least 2.4 Å for metals) and no surface tensions. The values in a vacuum are on the same structures. There most ions with two or more negative charges don't bind their last electrons, which only the basis holds in. Open shells are unrestricted. Several fillings of the centre's open shell were tried where its levels lie close.", "water": "With outer waters, a water molecule's chemical potential is the step from (H₂O)₁₂ to (H₂O)₁₃, by the means of about 16 searches of each. Without them, it's that of one molecule in the continuum, at 55.34 mol/L.", "properties": "Charges, spins and Wiberg's bond orders are of ωB97M-V's orbitals in SMD, in intrinsic atomic orbitals that are built on the free atoms' Hartree–Fock orbitals. The frontier levels are that calculation's too, where the lowest empty one is often a diffuse state, and the dipole is about the centre of mass.", "tests": "Of 464 species that were searched again with twice the starts, 13 came out over 14 kJ/mol lower with outer waters, which is 2.5 powers of ten in a constant, and 13 as much higher. The largest fall was 25 kJ/mol. Of 925 searches of outer waters on ions that had several, 1 ended over 25 kJ/mol above their middle one, or the lower of two. Such a stray is left out, but wouldn't be noticed in a complex with a ligand, which nearly always has only one. In 189 reactions with no outer waters, ωB97M-V/def2-QZVPPD was 2.9 kJ/mol from the main method on average (4.2% of their free energies' mean size). In 189 reactions with no outer waters, ωB97M-V by Psi4 was 0.9 kJ/mol from the main method on average (1.3% of their free energies' mean size).", "runs": "The runs below include those on rival forms, whose warnings needn't apply to the forms that are used."}, "results": [{"model": "with 12 outer waters", "equation": "[Cr(H₂O)₆]³⁺ + C₆H₄O₂²⁻ ⇌ [Cr(C₆H₄O₂)(H₂O)₄]⁺ + 2 H₂O", "known_error": "Against 553 binding constants that were measured, or follow from measured constants, ωB97M-V's values with 12 outer waters were 2.5 powers of ten off on average (50% of their mean size), with a mean error of +1.8. The other methods' average misses were: PBE0-D3(BJ) 3.3, r²SCAN-D4 2.9, CCSD(T) 2.5 (on 131). Between like-charged cases that differ only in the ion or the ligand, the 2741 changes were off by 67% of their measured mean size, and 92% of the 1754 of a power of ten or more had the right sign. Within one oxidation state, the 2708 changes were off by 67% of their measured mean size, and 92% of the 1736 of a power of ten or more had the right sign. The check of ωB97M-V, whose marks were 2 powers of ten, 50% and 85%, was missed. For the 172 with a ligand that we class, like this one, as binding by two donors, the mean error was +2.3, with a standard deviation of 1.8. For the 22 with this case's charges, the mean error was +1.6, with a standard deviation of 1.7. For the 16 with this ion, the mean error was +0.8, with a standard deviation of 3.0. For the 9 with this ligand, the mean error was +2.7, with a standard deviation of 2.2.", "scatter": "Independent searches of one solute's outer waters scatter by about 6 kJ/mol, which here is a standard deviation of about 1.3 in the value.", "log₁₀ K of binding": {"ωB97M-V": 22.7, "PBE0-D3(BJ)": 22.1, "r²SCAN-D4": 20.8}, "agreement": "The 3 methods agree in sign, and span 1.9, or 8% of ωB97M-V's value. They share the structures and the model of the water, whose errors aren't in that spread."}, {"model": "with no outer waters", "equation": "[Cr(H₂O)₆]³⁺ + C₆H₄O₂²⁻ ⇌ [Cr(C₆H₄O₂)(H₂O)₄]⁺ + 2 H₂O", "known_error": "Against 553 binding constants that were measured, or follow from measured constants, ωB97M-V's values with no outer waters were 9.3 powers of ten off on average (185% of their mean size), with a mean error of +9.3. The other methods' average misses were: PBE0-D3(BJ) 10.0, r²SCAN-D4 10.1, LC-ωPBE-D3(BJ) 10.4, CCSD(T) 9.1 (on 188). Between like-charged cases that differ only in the ion or the ligand, the 2741 changes were off by 121% of their measured mean size, and 93% of the 1754 of a power of ten or more had the right sign. Within one oxidation state, the 2708 changes were off by 120% of their measured mean size, and 93% of the 1736 of a power of ten or more had the right sign. The check of ωB97M-V, whose marks were 2 powers of ten, 50% and 85%, was missed. For the 172 with a ligand that we class, like this one, as binding by two donors, the mean error was +9.8, with a standard deviation of 4.6. For the 22 with this case's charges, the mean error was +14.4, with a standard deviation of 6.3. For the 16 with this ion, the mean error was +14.1, with a standard deviation of 9.2. For the 9 with this ligand, the mean error was +15.7, with a standard deviation of 6.3.", "log₁₀ K of binding": {"ωB97M-V": 46.1, "PBE0-D3(BJ)": 46.2, "r²SCAN-D4": 46.5, "LC-ωPBE-D3(BJ)": 47.2}, "agreement": "The 4 methods agree in sign, and span 1.1, or 2% of ωB97M-V's value. They share the structures and the model of the water, whose errors aren't in that spread.", "in_another_continuum": {"ωB97M-V in C-PCM": 63.9}}], "free_energy's_parts_kJ_per_mol": {"ωB97M-V energy in a vacuum": -2702.1, "ωB97M-V SMD solvation": 2459.4, "B3LYP-D4 nuclear motion, with spin and symmetry": -20.5, "total with no outer waters": -263.2, "ωB97M-V change to the model with outer waters": 133.5, "total with 12 outer waters": -129.7}, "species": [{"species": "[Cr(H₂O)₆]³⁺", "spin": "quartet", "spins_tried": ["quartet"], "ωB97M-V_⟨S²⟩": 3.763, "coordination_number": 6, "shape": "octahedral", "bonds_to_the_centre": [{"donor": "H₂O", "B3LYP-D4_lengths_Å": [1.988, 1.991, 1.991, 1.993, 1.995, 1.996], "ωB97M-V_bond_orders": [0.37, 0.37, 0.37, 0.37, 0.36, 0.36]}], "ωB97M-V_charges_e": {"Cr": 1.64, "H₂O, on average": 0.23}, "ωB97M-V_spin_on_the_centre": 2.94, "most_positive_proton": {"on": "O", "ωB97M-V_charge_e": 0.457, "B3LYP-D4_bond_length_Å": 0.974}, "ωB97M-V_levels_eV": {"highest filled": -12.449, "lowest empty": -0.584}, "ωB97M-V_dipole_D": 4.31, "ωB97M-V_SMD_solvation_energy_kJ_per_mol": -1988.0, "B3LYP-D4_zero_point_energy_kJ_per_mol": 400.4, "symmetry_number": 24, "searched": {"relaxations by the learned potential": 264, "constitutions ranked by DFT": 5, "forms that DFT began to relax": 3}, "its_clusters_with_outer_waters": [{"hydrogen_bonds_given_to_the_outer_waters": 12, "hydrogen_bonds_taken_from_them": 3, "ωB97M-V_charge_on_them_e": 1.01, "B3LYP-D4_bonds_to_the_centre_Å": {"H₂O": [1.98, 1.987, 1.99, 2.017, 2.017, 2.024]}, "ωB97M-V_chemical_potential_less_that_with_no_outer_waters_kJ_per_mol": -96.3}, {"hydrogen_bonds_given_to_the_outer_waters": 12, "hydrogen_bonds_taken_from_them": 2, "ωB97M-V_charge_on_them_e": 1.02, "B3LYP-D4_bonds_to_the_centre_Å": {"H₂O": [1.986, 1.995, 1.997, 2.0, 2.007, 2.009]}, "ωB97M-V_chemical_potential_less_that_with_no_outer_waters_kJ_per_mol": -104.4}, {"hydrogen_bonds_given_to_the_outer_waters": 12, "hydrogen_bonds_taken_from_them": 2, "ωB97M-V_charge_on_them_e": 1.03, "B3LYP-D4_bonds_to_the_centre_Å": {"H₂O": [1.986, 1.988, 1.999, 2.001, 2.006, 2.012]}, "ωB97M-V_chemical_potential_less_that_with_no_outer_waters_kJ_per_mol": -103.5}]}, {"species": "C₆H₄O₂²⁻", "spin": "singlet", "ωB97M-V_most_negative_donor's_charge_e": -0.92, "ωB97M-V_levels_eV": {"highest filled": -6.271, "lowest empty": 1.374}, "ωB97M-V_dipole_D": 12.17, "ωB97M-V_SMD_solvation_energy_kJ_per_mol": -926.7, "B3LYP-D4_zero_point_energy_kJ_per_mol": 218.0, "symmetry_number": 2, "searched": {"relaxations by the learned potential": 132, "constitutions ranked by DFT": 1, "forms that DFT began to relax": 3}, "its_clusters_with_outer_waters": [{"hydrogen_bonds_given_to_the_outer_waters": 0, "hydrogen_bonds_taken_from_them": 6, "ωB97M-V_charge_on_them_e": -0.68, "ωB97M-V_chemical_potential_less_that_with_no_outer_waters_kJ_per_mol": -67.7}, {"hydrogen_bonds_given_to_the_outer_waters": 0, "hydrogen_bonds_taken_from_them": 6, "ωB97M-V_charge_on_them_e": -0.68, "ωB97M-V_chemical_potential_less_that_with_no_outer_waters_kJ_per_mol": -67.4}, {"hydrogen_bonds_given_to_the_outer_waters": 0, "hydrogen_bonds_taken_from_them": 6, "ωB97M-V_charge_on_them_e": -0.65, "ωB97M-V_chemical_potential_less_that_with_no_outer_waters_kJ_per_mol": -65.4}]}, {"species": "[Cr(C₆H₄O₂)(H₂O)₄]⁺", "spin": "quartet", "spins_tried": ["quartet"], "ωB97M-V_⟨S²⟩": 3.768, "coordination_number": 6, "shape": "octahedral", "opposite_each_other": ["H₂O and H₂O", "H₂O and phenolic O of C₆H₄O₂", "H₂O and phenolic O of C₆H₄O₂"], "bonds_to_the_centre": [{"donor": "phenolic O of C₆H₄O₂", "B3LYP-D4_lengths_Å": [1.899, 1.9], "ωB97M-V_bond_orders": [0.58, 0.58]}, {"donor": "H₂O", "B3LYP-D4_lengths_Å": [2.044, 2.045, 2.067, 2.076], "ωB97M-V_bond_orders": [0.31, 0.31, 0.27, 0.26]}], "ωB97M-V_charges_e": {"Cr": 1.53, "C₆H₄O₂": -1.22, "H₂O, on average": 0.17}, "ωB97M-V_spin_on_the_centre": 2.9, "most_positive_proton": {"on": "O", "ωB97M-V_charge_e": 0.445, "B3LYP-D4_bond_length_Å": 0.972}, "ωB97M-V_levels_eV": {"highest filled": -7.617, "lowest empty": 0.444}, "ωB97M-V_dipole_D": 18.82, "ωB97M-V_SMD_solvation_energy_kJ_per_mol": -393.7, "B3LYP-D4_zero_point_energy_kJ_per_mol": 492.1, "symmetry_number": 2, "searched": {"relaxations by the learned potential": 528, "constitutions ranked by DFT": 36, "forms that DFT began to relax": 14}, "B3LYP-D4_harmonic_wavenumbers_cm⁻¹": "31i 39 60 100 103 111 130 145 159 164 175 180 210 243 302 312 326 365 383 397 408 432 448 464 522 527 535 562 577 638 655 661 664 687 717 756 762 817 868 871 946 989 1035 1104 1144 1209 1276 1280 1371 1476 1506 1578 1581 1584 1588 1627 1627 3171 3178 3186 3194 3722 3724 3732 3736 3794 3796 3806 3810", "B3LYP-D4_atoms_Å": "Cr 0.000 0.000 0.000; O -1.779 0.470 -0.474; C -2.454 0.995 0.574; C -3.776 1.441 0.517; C -4.376 1.970 1.673; C -3.658 2.052 2.870; C -2.327 1.605 2.933; C -1.726 1.077 1.789; O -0.453 0.619 1.737; H -4.327 1.372 -0.425; H -5.410 2.320 1.629; H -4.130 2.465 3.765; H -1.755 1.663 3.863; O 1.938 -0.497 0.554; O -0.496 -1.919 0.498; O 0.752 1.837 -0.492; O 0.410 -0.605 -1.933; H 2.186 -1.436 0.524; H -1.005 -2.412 -0.170; H -0.355 -0.809 -2.499; H 0.671 2.093 -1.427; H -0.996 -1.999 1.329; H 2.661 -0.009 0.125; H 0.389 2.578 0.023; H 1.047 -1.329 -2.060", "its_clusters_with_outer_waters": [{"hydrogen_bonds_given_to_the_outer_waters": 8, "hydrogen_bonds_taken_from_them": 5, "ωB97M-V_charge_on_them_e": 0.39, "B3LYP-D4_bonds_to_the_centre_Å": {"phenolic O of C₆H₄O₂": [1.95, 1.952], "H₂O": [2.006, 2.015, 2.034, 2.049]}, "ωB97M-V_chemical_potential_less_that_with_no_outer_waters_kJ_per_mol": -52.8}], "the_first_cluster's_B3LYP-D4_atoms_Å": "Cr 0.000 0.000 0.000; O -1.867 0.158 -0.547; C -2.614 0.739 0.421; C -3.956 1.089 0.260; C -4.653 1.675 1.329; C -4.011 1.908 2.549; C -2.661 1.558 2.717; C -1.964 0.976 1.658; O -0.660 0.599 1.735; H -4.446 0.900 -0.698; H -5.703 1.949 1.201; H -4.557 2.364 3.379; H -2.146 1.732 3.665; O 1.893 -0.174 0.669; O -0.263 -1.953 0.505; O 0.261 1.916 -0.534; O 0.579 -0.630 -1.861; H 2.279 -1.092 0.638; H -1.066 -2.329 0.041; H -0.136 -0.502 -2.534; H 0.250 2.157 -1.504; H -0.393 -2.069 1.475; H 2.581 0.440 0.274; H 0.933 2.483 -0.071; H 0.909 -1.582 -1.902; O 3.661 1.486 -0.389; H 3.379 1.425 -1.330; H 3.238 2.298 -0.036; O -2.430 -2.518 -0.911; H -2.468 -1.535 -0.925; H -2.092 -2.765 -1.803; O 1.775 -3.441 2.966; H 1.362 -4.318 2.963; H 1.034 -2.811 3.110; O 2.040 3.359 0.858; H 1.727 3.040 1.749; H 1.943 4.323 0.860; O -1.571 0.290 -3.214; H -1.955 0.308 -2.303; H -2.202 -0.184 -3.775; O 0.201 2.460 -3.146; H 1.073 2.048 -3.324; H -0.452 1.764 -3.374; O 2.840 -2.681 0.605; H 2.472 -3.040 1.457; H 3.802 -2.780 0.665; O 0.993 2.265 3.082; H 1.616 1.710 3.575; H 0.385 1.628 2.625; O 2.588 1.004 -2.910; H 3.128 0.572 -3.589; H 1.970 0.315 -2.576; O -0.332 -1.628 3.228; H -1.128 -1.830 3.741; H -0.460 -0.714 2.865; O 1.639 -3.036 -1.848; H 2.076 -3.022 -0.963; H 0.979 -3.744 -1.793; O -1.397 -3.131 -3.417; H -0.477 -2.824 -3.435; H -1.342 -4.078 -3.618"}], "run_times": ["a search by a learned potential (OrbMol-v2, with a cheap continuum), with single points by B3LYP-D4 in C-PCM water in PySCF, 4 runs (3 to 28 atoms): 18 to 788 s each on 8 vCPUs (AMD EPYC).", "relaxation of the likeliest forms by B3LYP-D4 in C-PCM water, in PySCF (19 atoms): 407 s on 8 vCPUs (AMD EPYC).", "a search by a learned potential (OrbMol-v2, with a cheap continuum), with single points and forces by B3LYP-D4 in C-PCM water in PySCF, 3 runs (19 to 28 atoms): 285 to 1,234 s each on 8 vCPUs (AMD EPYC).", "relaxation of the likeliest forms by B3LYP-D4 in C-PCM water, in PySCF, 2 runs (3 to 12 atoms): 17 to 85 s each on 4 vCPUs (AMD EPYC).", "vibrations by B3LYP-D4 in C-PCM water, in PySCF, 2 runs (3 to 12 atoms): 5 to 221 s each on 4 vCPUs (AMD EPYC).", "def2-TZVPD single points in PySCF, in four functionals in SMD water, and in ωB97M-V also in C-PCM and a vacuum, 8 runs (3 to 25 atoms): 11 to 1,385 s each on 4 vCPUs (AMD EPYC).", "vibrations by B3LYP-D4 in C-PCM water, in PySCF, 2 runs (19 to 25 atoms): 349 to 1,069 s each on 16 vCPUs (AMD EPYC).", "a search of outer waters by a learned potential (OrbMol-v2, with a cheap continuum), 7 runs (48 to 61 atoms): 605 to 1,415 s each on 32 vCPUs (AMD EPYC, Intel Xeon).", "relaxation with outer waters by B3LYP-D4 in C-PCM water, in PySCF, 6 runs (48 to 55 atoms): 545 to 1,339 s each on 16 vCPUs (AMD EPYC, Intel Xeon).", "vibrations with outer waters by B3LYP-D4 in C-PCM water, in PySCF, 20 runs (48 to 61 atoms): 985 to 2,544 s each on 32 vCPUs (AMD EPYC, Intel Xeon).", "def2-TZVPD single points in PySCF, in three functionals in SMD water, 6 runs (48 to 55 atoms): 778 to 2,023 s each on 16 vCPUs (AMD EPYC, Intel Xeon).", "relaxation of the likeliest forms by B3LYP-D4 in C-PCM water, in PySCF, 2 runs (28 atoms): 1,266 to 1,479 s each on 16 vCPUs (AMD EPYC, Intel Xeon).", "def2-TZVPD single points in PySCF, in four functionals in SMD water, and in ωB97M-V also in C-PCM and a vacuum (28 atoms): 1,168 s on 8 vCPUs (AMD EPYC).", "relaxation with outer waters by B3LYP-D4 in C-PCM water, in PySCF (61 atoms): 1,068 s on 32 vCPUs (AMD EPYC).", "def2-TZVPD single points in PySCF, in three functionals in SMD water (61 atoms): 2,319 s on 32 vCPUs (AMD EPYC)."]}